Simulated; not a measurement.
{"formula": "WOCl4", "space_group": "I4", "property": "the optical frequencies, with the atoms that move in each", "method": {"name": "lattice dynamics at Γ, starting from the crystal as relaxed in vdW-DF-cx", "program": "VASP 6.6.1", "run_in": "vdW-DF-cx", "as_run": ["VASP calculated the vibrations at Γ from displacements in vdW-DF-cx, for the relaxed crystal."], "in_general": "The harmonic frequencies at the zone centre of the primitive cell are calculated in the ground state's own method and magnetic order, for a metal or an insulator. They leave out the longitudinal shift, anharmonicity and the rest of the zone, so they can't show that a crystal is stable. Against 15 or more crystals' measurements, r²SCAN's and HSE06's highest frequency was typically 2 or 3% off, more if soft. Our DFT code gives the force constants, or VASP the forces on displaced atoms, from which our own scripts take them. The scripts impose the crystal's symmetry and the acoustic sum rule, and find the modes."}, "notes": ["VASP calculated the vibrations at Γ from displacements in vdW-DF-cx, for the relaxed crystal."], "values": {"lowest_optical_vibration_at_Γ_in_cm⁻¹": 71, "highest_vibration_at_Γ_without_the_longitudinal_shift_in_cm⁻¹": 777}, "structure": {"cell": {"a": 8.62, "c": 3.89}, "sites": [["W", "2a", 0, 0, 0], ["O", "2a", 0, 0, 0.4509], ["Cl", "8c", 0.0694, 0.7447, 0.9315]], "relaxed_in": "vdW-DF-cx", "starting_structure": "a measured one from the Crystallography Open Database"}, "notes_on_the_results": {"notes": ["Optical vibrations at Γ in cm⁻¹, each with the element that has the largest share of its kinetic energy: 71 (100% Cl), 104 (100% Cl), 126 (×2, 93% Cl), 137 (×2, 86% Cl), 155 (59% Cl), 208 (100% Cl), 323 (100% Cl), 333 (×2, 61% O), 359 (×2, 65% Cl), 386 (99% Cl), 777 (94% O). In a polar crystal these are the transverse frequencies.", "Each element's frequency in cm⁻¹, if one of its atoms moved in every primitive cell, all in step, with the other atoms held, as a root mean square over sites and directions: W 198, O 511 and Cl 222. That leaves out the forces between an atom and its own copies, the nearest 3.9 Å away, so an atom that moved alone could be far faster. The root mean square of all the frequencies at Γ, with the three acoustic ones as zero, is 288 cm⁻¹."]}, "run_times": {"this_calculation": ["VASP, vdW-DF-cx forces in one displaced cell for Γ phonons, 12 runs (6 atoms, 160 k-points): 68 s to 3.1 min each on 16 vCPUs, summing to 25 min."]}}